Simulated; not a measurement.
{"formula": "YInSe2", "space_group": "R3m", "property": "band gap", "method": {"name": "HSE06, without phonons or spin–orbit coupling, but for the values that name the coupling", "program": "dft", "known_error": "In our tests on 150 semiconductors to which it gave 1 to 4 eV, HSE06 missed the measured gap by 0.3 eV on average, and was up to about 1 eV too narrow in ionic ones."}, "notes": ["Coordinates of k are in the reciprocal axes of the conventional cell."], "values": {"band_gap_eV": 1.0, "gap_type": "indirect", "valence_top_at": "zone-boundary point k = (0, 0, 1.5)", "conduction_bottom_at": "zone-boundary point k = (0, 0.5, 1)", "least_direct_gap_eV": 2.31, "least_direct_gap_at": "zone-boundary point k = (0, 0, 1.5)", "band_gap_with_spin_orbit_eV": 0.97}, "structure": {"cell": {"a": 4.089, "c": 23.401}, "sites": [["Y", "3a", 0, 0, 0], ["In", "3a", 0, 0, 0.1694], ["Se", "3a", 0, 0, 0.4019], ["Se", "3a", 0, 0, 0.5967]], "relaxed_in": "r²SCAN+rVV10", "starting_structure": "a calculated one from the Alexandria database"}, "ground_state": {"method": "r²SCAN+rVV10", "program": "dft", "energy_above_hull_meV_per_atom": 54, "band_gap_eV": 0.71, "magnetic_order": "none"}, "notes_on_the_results": {"notes": ["The gap with spin–orbit coupling is HSE06's, less the 0.03 eV that the coupling takes from the gap in r²SCAN on this structure.", "The remaining notes are on the crystal's structure and ground state.", "Another structure of this formula, one built by analogy with a form of TlYSe₂, in space group R-3m, lies 20 meV per atom below the crystal."]}, "run_times": {"this_property": ["HSE06 single point with band energies (4 atoms, 196 k-points, bands at 4 k-points): 23 s on 16 vCPUs (AMD EPYC).", "r²SCAN single point, 2 runs (4 atoms): 6 s (392 k-points) and 8 s (100 k-points) on 4 vCPUs (AMD EPYC).", "r²SCAN single point with band energies, 3 runs (4 atoms, 242 k-points): from 7 s (bands at 33 k-points) to 15 s (bands at 150 k-points) on 4 vCPUs (AMD EPYC), summing to 29 s.", "r²SCAN+SOC single point with band energies (4 atoms, 196 k-points, with a search for the band edges over many further k-points): 11 s on 16 vCPUs (AMD EPYC).", "Together these used 12 vCPU-minutes.", "Of these, the runs added for a study of the band edges with spin–orbit coupling (methods run: r²SCAN, r²SCAN+SOC) used 5.8 vCPU-minutes.", "A calculation may also rest on runs that weren't added for it."]}}